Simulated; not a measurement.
{"series": "Ions by the loss of OMe from In(OMe)X, in the gas", "what_changes": "the ligand X", "about": "These values are gathered from the members' own records, and the series may have further members that aren't given here. A pair of members is compared in the methods that have both. The methods disagree on it if two put it in opposite orders, each by more than any stated margin, and it's otherwise too close to tell if one is within that margin. Signs are counted likewise. A percentage is null where the mean size is within the margin. Agreement between methods doesn't show that they're right.", "quantities": [{"quantity": "the threshold at 0 K of dissociative attachment, with the electron on what is lost, in eV", "methods_and_checks": ["A threshold is the least energy that an electron has to bring for the parts at rest, with no barrier or resonance calculated, and a negative one means that the step gives out energy. Single points in PySCF, in a triple-zeta basis with diffuse functions (quadruple zeta for CCSD(T)), on ωB97X-D3(BJ) structures, with a shared spin–orbit shift and, unless the value is vertical, zero-point energy. A member may never have been made. Each ion has the lowest form that any start reached. Other isomers weren't searched for, and may lie lower. Thresholds of attachment aren't checked against measurements."], "members": [{"member": "e⁻ + InH(OMe) → InH + OCH3⁻ (X = H)", "ωB97M-V": 0.3, "PBE0-D3(BJ)": 0.36, "r²SCAN-D4": 0.48, "B2GP-PLYP-D3(BJ)": 0.33, "CCSD(T)": 0.28}, {"member": "e⁻ + InMe(OMe) → InMe + OCH3⁻ (X = Me)", "ωB97M-V": 0.33, "PBE0-D3(BJ)": 0.39, "r²SCAN-D4": 0.51, "B2GP-PLYP-D3(BJ)": 0.35, "CCSD(T)": 0.32}, {"member": "e⁻ + InCl(OMe) → InCl + OCH3⁻ (X = Cl)", "ωB97M-V": -0.49, "PBE0-D3(BJ)": -0.42, "r²SCAN-D4": -0.31, "B2GP-PLYP-D3(BJ)": -0.5, "CCSD(T)": -0.51}, {"member": "e⁻ + In(OMe)2 → In(OMe) + OCH3⁻ (X = OMe, methoxo)", "ωB97M-V": -0.4, "PBE0-D3(BJ)": -0.32, "r²SCAN-D4": -0.2, "B2GP-PLYP-D3(BJ)": -0.41, "CCSD(T)": -0.42}], "agreement": {"margin": 0.05, "all methods": {"on_each_member's_sign": {"agree": 4, "disagree": 0}, "on_each_pair's_order": {"agree": 5, "disagree": 0, "too_close_to_tell": 1}}, "PBE0-D3(BJ) against ωB97M-V": {"on_each_member's_sign": {"agree": 4, "disagree": 0}, "on_each_pair's_order": {"agree": 5, "disagree": 0, "too_close_to_tell": 1}, "mean_difference": 0.0675, "mean_absolute_difference_as_percent_of_the_mean_size": 17.8, "mean_absolute_difference_in_changes_between_members_as_percent_of_their_mean_size": 2.2}, "r²SCAN-D4 against ωB97M-V": {"on_each_member's_sign": {"agree": 4, "disagree": 0}, "on_each_pair's_order": {"agree": 5, "disagree": 0, "too_close_to_tell": 1}, "mean_difference": 0.185, "mean_absolute_difference_as_percent_of_the_mean_size": 48.7, "mean_absolute_difference_in_changes_between_members_as_percent_of_their_mean_size": 1.9}, "B2GP-PLYP-D3(BJ) against ωB97M-V": {"on_each_member's_sign": {"agree": 4, "disagree": 0}, "on_each_pair's_order": {"agree": 5, "disagree": 0, "too_close_to_tell": 1}, "mean_difference": 0.0075, "mean_absolute_difference_as_percent_of_the_mean_size": 4.6, "mean_absolute_difference_in_changes_between_members_as_percent_of_their_mean_size": 4.7}, "CCSD(T) against ωB97M-V": {"on_each_member's_sign": {"agree": 4, "disagree": 0}, "on_each_pair's_order": {"agree": 5, "disagree": 0, "too_close_to_tell": 1}, "mean_difference": -0.0175, "mean_absolute_difference_as_percent_of_the_mean_size": 4.6, "mean_absolute_difference_in_changes_between_members_as_percent_of_their_mean_size": 0.9}}}, {"quantity": "the threshold at 0 K of dissociative ionisation, in eV", "methods_and_checks": ["A threshold is the least energy that an electron has to bring for the parts at rest, with no barrier or resonance calculated, and a negative one means that the step gives out energy. Single points in PySCF, in a triple-zeta basis with diffuse functions (quadruple zeta for CCSD(T)), on ωB97X-D3(BJ) structures, with a shared spin–orbit shift and, unless the value is vertical, zero-point energy. A member may never have been made. Each ion has the lowest form that any start reached. Other isomers weren't searched for, and may lie lower. The check that follows covers only the members that are marked as within it. On 16 measured thresholds of dissociative ionisation (of halomethanes, three hydrides and three carbonyls), ωB97M-V is off by a mean of 0.25 eV (2.1%), which passes the limit of 3% that was set beforehand, as do its trends."], "members": [{"member": "e⁻ + InH(OMe) → InH⁺ + OCH3 + 2 e⁻ (X = H)", "ωB97M-V": 9.78, "PBE0-D3(BJ)": 9.65, "r²SCAN-D4": 9.75, "B2GP-PLYP-D3(BJ)": 9.78, "CCSD(T)": 9.86}, {"member": "e⁻ + InMe(OMe) → InMe⁺ + OCH3 + 2 e⁻ (X = Me)", "ωB97M-V": 9.2, "PBE0-D3(BJ)": 9.05, "r²SCAN-D4": 9.15, "B2GP-PLYP-D3(BJ)": 9.17, "CCSD(T)": 9.28}, {"member": "e⁻ + In(OMe)2 → In(OMe)⁺ + OCH3 + 2 e⁻ (X = OMe, methoxo)", "ωB97M-V": 9.31, "PBE0-D3(BJ)": 9.21, "r²SCAN-D4": 9.43, "B2GP-PLYP-D3(BJ)": 9.42, "CCSD(T)": 9.51}], "agreement": {"margin": 0.05, "all methods": {"on_each_member's_sign": {"agree": 3, "disagree": 0}, "on_each_pair's_order": {"agree": 3, "disagree": 0}}, "PBE0-D3(BJ) against ωB97M-V": {"on_each_member's_sign": {"agree": 3, "disagree": 0}, "on_each_pair's_order": {"agree": 3, "disagree": 0}, "mean_difference": -0.127, "mean_absolute_difference_as_percent_of_the_mean_size": 1.3, "mean_absolute_difference_in_changes_between_members_as_percent_of_their_mean_size": 8.6}, "r²SCAN-D4 against ωB97M-V": {"on_each_member's_sign": {"agree": 3, "disagree": 0}, "on_each_pair's_order": {"agree": 3, "disagree": 0}, "mean_difference": 0.0133, "mean_absolute_difference_as_percent_of_the_mean_size": 0.7, "mean_absolute_difference_in_changes_between_members_as_percent_of_their_mean_size": 29.3}, "B2GP-PLYP-D3(BJ) against ωB97M-V": {"on_each_member's_sign": {"agree": 3, "disagree": 0}, "on_each_pair's_order": {"agree": 3, "disagree": 0}, "mean_difference": 0.0267, "mean_absolute_difference_as_percent_of_the_mean_size": 0.5, "mean_absolute_difference_in_changes_between_members_as_percent_of_their_mean_size": 24.1}, "CCSD(T) against ωB97M-V": {"on_each_member's_sign": {"agree": 3, "disagree": 0}, "on_each_pair's_order": {"agree": 3, "disagree": 0}, "mean_difference": 0.12, "mean_absolute_difference_as_percent_of_the_mean_size": 1.3, "mean_absolute_difference_in_changes_between_members_as_percent_of_their_mean_size": 20.7}}}, {"quantity": "the threshold at 0 K of dissociative attachment, with the electron on what remains, in eV", "methods_and_checks": ["A threshold is the least energy that an electron has to bring for the parts at rest, with no barrier or resonance calculated, and a negative one means that the step gives out energy. Single points in PySCF, in a triple-zeta basis with diffuse functions (quadruple zeta for CCSD(T)), on ωB97X-D3(BJ) structures, with a shared spin–orbit shift and, unless the value is vertical, zero-point energy. A member may never have been made. Each ion has the lowest form that any start reached. Other isomers weren't searched for, and may lie lower. Thresholds of attachment aren't checked against measurements."], "members": [{"member": "e⁻ + InH(OMe) → InH⁻ + OCH3 (X = H)", "ωB97M-V": 1.5, "PBE0-D3(BJ)": 1.36, "r²SCAN-D4": 1.42, "B2GP-PLYP-D3(BJ)": 1.59, "CCSD(T)": 1.53}, {"member": "e⁻ + InMe(OMe) → InMe⁻ + OCH3 (X = Me)", "ωB97M-V": 1.69, "PBE0-D3(BJ)": 1.54, "r²SCAN-D4": 1.6, "B2GP-PLYP-D3(BJ)": 1.74, "CCSD(T)": 1.71}, {"member": "e⁻ + In(OMe)2 → In(OMe)⁻ + OCH3 (X = OMe, methoxo)", "ωB97M-V": 0.95, "PBE0-D3(BJ)": 0.83, "r²SCAN-D4": 0.91, "B2GP-PLYP-D3(BJ)": 1.0, "CCSD(T)": 0.99}], "agreement": {"margin": 0.05, "all methods": {"on_each_member's_sign": {"agree": 3, "disagree": 0}, "on_each_pair's_order": {"agree": 3, "disagree": 0}}, "PBE0-D3(BJ) against ωB97M-V": {"on_each_member's_sign": {"agree": 3, "disagree": 0}, "on_each_pair's_order": {"agree": 3, "disagree": 0}, "mean_difference": -0.137, "mean_absolute_difference_as_percent_of_the_mean_size": 9.9, "mean_absolute_difference_in_changes_between_members_as_percent_of_their_mean_size": 4.1}, "r²SCAN-D4 against ωB97M-V": {"on_each_member's_sign": {"agree": 3, "disagree": 0}, "on_each_pair's_order": {"agree": 3, "disagree": 0}, "mean_difference": -0.07, "mean_absolute_difference_as_percent_of_the_mean_size": 5.1, "mean_absolute_difference_in_changes_between_members_as_percent_of_their_mean_size": 6.8}, "B2GP-PLYP-D3(BJ) against ωB97M-V": {"on_each_member's_sign": {"agree": 3, "disagree": 0}, "on_each_pair's_order": {"agree": 3, "disagree": 0}, "mean_difference": 0.0633, "mean_absolute_difference_as_percent_of_the_mean_size": 4.6, "mean_absolute_difference_in_changes_between_members_as_percent_of_their_mean_size": 5.4}, "CCSD(T) against ωB97M-V": {"on_each_member's_sign": {"agree": 3, "disagree": 0}, "on_each_pair's_order": {"agree": 3, "disagree": 0}, "mean_difference": 0.03, "mean_absolute_difference_as_percent_of_the_mean_size": 2.2, "mean_absolute_difference_in_changes_between_members_as_percent_of_their_mean_size": 2.7}}}]}